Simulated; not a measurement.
{"material": "amorphous SiO₂/largely crystalline HfO₂ with an oxide layer of 50% Al and 50% B", "family": "dipole layers between amorphous silica and largely crystalline hafnia", "design": {"dopant": "Al", "codopant": "B", "share": 50}, "added_cations_1e14_per_cm2": {"Al": 3.63, "B": 3.63}, "method": "Learned potentials made this structure. NEP89 quenched the two films, and PET-MAD relaxed them, and then, with every mass set to 25 u, melted the middle of the stack at 5000 K, held it at 3200 K for 4.5 ps, cooled it to 1400 K in 9 ps and then to 100 K, and relaxed it. r²SCAN at 500 eV (PAW, Γ point, dipole correction) then relaxed it for up to 12 steps, towards 0.12 eV/Å. Atoms tagged 0 stayed where the potentials put them, and those tagged 2 moved as one body. The undoped stacks' and crystalline oxides' values were calculated beforehand in the DFT code, with the same PAW files. A threshold shift is the vacuum step of a blank, which is the same stack with a layer of HfO₂, less this stack's.", "check_against_measurements": "This method missed its check: for six elements, differences between mean shifts were 0.32 V off, where 0.25 was allowed and predicting no change gives 0.44. That supports a large change's direction, and not its size. The other quantities are unchecked. Measured with Al alone, in other stacks: +40 mV for each 10¹⁴/cm² (Suarez-Segovia et al., IEEE Electron Device Letters), and +0.12 V for 0.56 nm of its oxide (Zheng et al., IEEE Transactions on Electron Devices, 2022). No measured shift was compared for B.", "limits": "There is no silicon channel, gate metal or fixed charge, and the layer was put at the interface by hand. The potentials have no explicit long-range electrostatics. PET-MAD's energies favour large dipoles more than r²SCAN's do, so it probably exaggerates differences between layers. The slab's free faces can set its gap. The melt's height is fixed by an assumed volume for each oxide, which the added thickness mostly repeats.", "note": "This is one small glass. Its step scatters from glass to glass by 0.6 to 1.2 V, depending on the layer, so only the mean of many is a prediction. A state's shares are as the DFT code divides it among the atoms, and another division would give other shares.", "zero_of_the_shifts": "The blank only adds HfO₂ to HfO₂, which should shift nothing, yet its vacuum step lies 0.26 ± 0.05 V from that of the stack with no layer, for an unknown cause. So the zero of these shifts is unsure by about that much, and those from the blank were mostly more negative than the measured ones.", "threshold_shift_of_all_cells_V": {"mean": 0.003, "standard_error": 0.094, "cells": 128, "mean_from_the_stack_with_no_layer": 0.268}, "r2SCAN": {"vacuum_step_hafnia_less_silica_eV": -2.432, "slab_gap_eV": 4.044, "highest_filled_state_shares": {"O": 0.95, "Si": 0.0, "Hf": 0.03, "Al": 0.01, "B": 0.01}, "lowest_empty_state_shares": {"O": 0.4, "Si": 0.0, "Hf": 0.59, "Al": 0.0, "B": 0.0}, "threshold_shift_V": 1.33, "largest_force_left_eV_per_angstrom": 0.083, "dopants": {"Al": {"effective_coordination_number": 4.39, "oxygen_bond_angstrom": 1.814, "share_of_its_oxygens_on_Si": 0.35, "share_of_its_oxygens_on_Hf": 0.65}, "B": {"effective_coordination_number": 3.19, "oxygen_bond_angstrom": 1.397, "share_of_its_oxygens_on_Si": 0.08, "share_of_its_oxygens_on_Hf": 0.85}}, "Si_O_Si_bridges": 44, "oxygens_on_one_Si": 8, "O_O_bonds": 0}, "structure_from_the_learned_potentials": {"cell_angstrom": [10.5, 10.5, 29.0], "elements": "O Si O Si O O Si Si O Si O Si O O O O Si O O O O Si Si O O O Si O O O O O Si O O O O Si O O O O Si O O Si Si Si O O O Si O O Si O O O O O O Si Si O O O O O Si Si Si Si O O O O O Hf O Hf O Hf O O O O Hf O O O Hf O O O Hf Hf O O O O O Hf O O O Hf O O O O O Hf Hf Hf Hf Hf Hf O O Hf O O O O Hf Hf O Hf O O Hf O Hf O O O O Hf Hf Hf O O O O O O Al O Al B O Al O O B O O O O B B Al O O", "tags": "11000111100000111010100001100110101010001001010000001100100111111111110012121112111122121221121111122122122212211212212221221212222211112212121111111111111111111111", "positions_angstrom": [[2.303, 0.67, 13.012], [7.011, 2.294, 11.424], [5.775, 4.204, 5.746], [0.482, 7.724, 6.39], [7.397, 4.171, 7.756], [2.719, 3.599, 10.178], [5.588, 10.396, 10.926], [4.693, 7.798, 11.982], [6.704, 3.608, 12.293], [7.151, 4.893, 6.309], [1.87, 5.605, 8.625], [2.647, 4.184, 8.635], [4.549, 8.046, 6.647], [10.038, 4.964, 7.621], [6.965, 2.591, 9.835], [7.306, 5.244, 10.397], [6.427, 6.504, 9.975], [0.224, 9.252, 5.845], [7.508, 7.732, 9.987], [6.677, 8.81, 7.76], [5.837, 1.24, 11.761], [1.114, 0.074, 6.298], [10.056, 5.0, 5.99], [2.691, 8.866, 8.55], [0.391, 0.531, 7.666], [10.373, 6.976, 12.644], [1.925, 3.617, 11.609], [0.072, 7.45, 7.965], [1.223, 1.496, 5.516], [10.116, 6.082, 10.082], [1.641, 8.871, 13.396], [8.544, 4.627, 5.485], [2.974, 9.285, 10.082], [0.797, 4.043, 5.509], [0.706, 2.551, 11.682], [3.434, 2.932, 5.801], [6.844, 10.286, 9.91], [5.918, 7.465, 7.278], [4.088, 4.281, 7.9], [10.306, 6.548, 5.507], [4.772, 4.864, 14.457], [8.363, 1.619, 7.851], [0.286, 5.98, 8.646], [1.284, 5.085, 11.742], [2.669, 10.062, 6.351], [7.567, 4.938, 11.988], [9.507, 0.617, 8.473], [7.537, 9.067, 9.106], [5.611, 6.534, 8.571], [2.092, 7.518, 6.338], [8.942, 9.605, 8.578], [4.738, 3.371, 6.703], [8.494, 1.871, 11.915], [9.926, 1.227, 9.888], [7.131, 2.637, 8.241], [1.788, 3.089, 7.763], [9.168, 4.688, 12.086], [5.706, 2.26, 7.474], [6.842, 6.506, 6.341], [5.284, 6.594, 11.094], [4.186, 10.371, 10.101], [9.982, 1.487, 11.461], [3.231, 4.554, 14.207], [3.311, 8.115, 11.171], [2.907, 3.61, 12.934], [4.643, 7.366, 13.519], [5.618, 9.115, 11.885], [1.618, 9.877, 10.725], [1.333, 10.091, 12.306], [10.315, 5.735, 11.647], [1.808, 2.898, 6.125], [3.081, 8.616, 6.985], [0.414, 0.037, 18.118], [1.99, 9.059, 23.511], [2.774, 7.64, 17.367], [5.49, 9.057, 23.507], [5.207, 2.61, 19.492], [3.664, 1.142, 19.31], [9.073, 5.524, 19.734], [3.741, 2.659, 23.073], [2.168, 5.5, 19.906], [3.774, 4.037, 19.227], [2.28, 2.696, 19.658], [2.283, 5.93, 14.346], [3.743, 4.129, 21.682], [7.242, 4.128, 21.691], [9.244, 4.313, 17.954], [1.999, 6.616, 23.455], [1.343, 9.429, 16.066], [0.24, 4.132, 21.694], [7.24, 2.655, 23.077], [0.187, 8.181, 17.71], [3.587, 5.426, 17.805], [8.99, 6.615, 23.462], [3.572, 6.967, 19.28], [0.489, 1.557, 19.406], [7.207, 0.26, 17.864], [3.572, 10.118, 17.936], [5.44, 0.106, 19.806], [1.994, 3.808, 23.503], [7.244, 1.403, 21.491], [5.599, 9.441, 17.962], [3.748, 6.657, 21.496], [0.233, 1.406, 21.496], [2.008, 0.214, 19.949], [5.493, 5.246, 21.979], [0.238, 9.377, 21.697], [7.243, 6.655, 21.5], [8.986, 8.084, 19.598], [3.739, 9.377, 21.69], [8.988, 3.806, 23.511], [0.284, 6.906, 19.394], [2.025, 6.002, 16.543], [3.742, 7.908, 23.083], [2.67, 10.394, 14.778], [0.24, 7.911, 23.09], [8.99, 5.247, 21.986], [5.435, 7.9, 19.228], [5.492, 1.363, 23.443], [7.24, 7.907, 23.087], [3.739, 1.402, 21.491], [8.978, 0.506, 19.784], [7.242, 9.375, 21.692], [5.492, 6.613, 23.456], [9.077, 9.599, 18.206], [0.239, 2.659, 23.081], [4.579, 10.154, 14.487], [5.491, 10.491, 21.974], [0.242, 6.658, 21.505], [8.988, 9.058, 23.515], [1.989, 10.494, 21.98], [5.488, 3.805, 23.503], [7.269, 6.847, 19.31], [5.266, 5.43, 19.868], [7.919, 3.129, 18.765], [2.606, 1.604, 15.711], [1.988, 1.367, 23.447], [8.989, 10.495, 21.98], [7.039, 1.601, 19.42], [1.993, 5.248, 21.981], [2.671, 3.964, 15.707], [8.986, 1.364, 23.454], [0.498, 5.602, 17.779], [3.602, 2.668, 17.554], [7.035, 6.561, 15.532], [9.334, 8.964, 16.005], [1.101, 7.24, 13.803], [1.92, 8.145, 19.576], [7.686, 8.269, 15.789], [7.622, 5.602, 16.377], [10.317, 0.144, 12.321], [5.834, 6.208, 14.113], [8.597, 4.739, 16.061], [7.118, 6.075, 12.988], [0.201, 8.466, 16.201], [5.218, 8.703, 16.2], [7.434, 8.269, 17.632], [7.319, 5.643, 17.733], [0.558, 7.259, 15.498], [2.973, 2.709, 16.352], [5.547, 9.374, 15.02], [1.853, 9.231, 17.909], [6.843, 9.253, 14.637], [0.019, 2.863, 18.041]]}, "structure_after_r2SCAN": {"cell_angstrom": [10.5, 10.5, 29.0], "elements": "O Si O Si O O Si Si O Si O Si O O O O Si O O O O Si Si O O O Si O O O O O Si O O O O Si O O O O Si O O Si Si Si O O O Si O O Si O O O O O O Si Si O O O O O Si Si Si Si O O O O O Hf O Hf O Hf O O O O Hf O O O Hf O O O Hf Hf O O O O O Hf O O O Hf O O O O O Hf Hf Hf Hf Hf Hf O O Hf O O O O Hf Hf O Hf O O Hf O Hf O O O O Hf Hf Hf O O O O O O Al O Al B O Al O O B O O O O B B Al O O", "tags": "11000111100000111010100001100110101010001001010000001100100111111111110012121112111122121221121111122122122212211212212221221212222211112212121111111111111111111111", "positions_angstrom": [[2.204, 0.752, 12.992], [6.97, 2.318, 11.42], [5.775, 4.204, 5.746], [0.482, 7.724, 6.39], [7.397, 4.171, 7.756], [2.693, 3.63, 10.201], [5.577, 10.403, 10.918], [4.653, 7.83, 11.976], [6.656, 3.619, 12.31], [7.151, 4.893, 6.309], [1.87, 5.605, 8.625], [2.647, 4.184, 8.635], [4.549, 8.046, 6.647], [10.038, 4.964, 7.621], [6.942, 2.611, 9.833], [7.268, 5.264, 10.444], [6.403, 6.519, 9.987], [0.224, 9.252, 5.845], [7.492, 7.737, 9.995], [6.677, 8.81, 7.76], [5.81, 1.251, 11.753], [1.114, 0.074, 6.298], [10.056, 5.0, 5.99], [2.691, 8.866, 8.55], [0.391, 0.531, 7.666], [10.299, 7.044, 12.612], [1.873, 3.675, 11.62], [0.072, 7.45, 7.965], [1.223, 1.496, 5.516], [10.077, 6.072, 10.068], [1.542, 8.95, 13.406], [8.544, 4.627, 5.485], [2.95, 9.311, 10.075], [0.797, 4.043, 5.509], [0.645, 2.617, 11.683], [3.434, 2.932, 5.801], [6.834, 10.284, 9.907], [5.918, 7.465, 7.278], [4.088, 4.281, 7.9], [10.306, 6.548, 5.507], [4.628, 4.944, 14.551], [8.363, 1.619, 7.851], [0.286, 5.98, 8.646], [1.238, 5.145, 11.75], [2.669, 10.062, 6.351], [7.518, 4.957, 12.032], [9.507, 0.617, 8.473], [7.537, 9.067, 9.106], [5.611, 6.534, 8.571], [2.092, 7.518, 6.338], [8.942, 9.605, 8.578], [4.738, 3.371, 6.703], [8.453, 1.909, 11.91], [9.912, 1.252, 9.881], [7.131, 2.637, 8.241], [1.788, 3.089, 7.763], [9.124, 4.738, 12.128], [5.706, 2.26, 7.474], [6.842, 6.506, 6.341], [5.246, 6.622, 11.095], [4.172, 10.385, 10.1], [9.938, 1.54, 11.446], [3.088, 4.654, 14.258], [3.272, 8.15, 11.175], [2.809, 3.694, 12.988], [4.572, 7.402, 13.514], [5.598, 9.13, 11.888], [1.594, 9.917, 10.714], [1.27, 10.144, 12.28], [10.261, 5.778, 11.642], [1.808, 2.898, 6.125], [3.081, 8.616, 6.985], [0.189, 0.21, 18.156], [1.735, 9.288, 23.556], [2.523, 7.777, 17.408], [5.235, 9.286, 23.552], [4.975, 2.802, 19.534], [3.416, 1.318, 19.347], [8.842, 5.735, 19.778], [3.486, 2.889, 23.118], [1.92, 5.718, 19.955], [3.522, 4.213, 19.282], [2.021, 2.892, 19.711], [2.139, 6.037, 14.392], [3.488, 4.358, 21.727], [6.988, 4.357, 21.736], [9.027, 4.493, 18.013], [1.744, 6.845, 23.501], [1.129, 9.586, 16.084], [-0.015, 4.361, 21.74], [6.985, 2.884, 23.123], [-0.055, 8.346, 17.73], [3.345, 5.582, 17.854], [8.735, 6.844, 23.508], [3.334, 7.16, 19.315], [0.234, 1.738, 19.447], [6.969, 0.45, 17.903], [3.321, 10.264, 18.005], [5.193, 0.296, 19.847], [1.739, 4.037, 23.548], [6.989, 1.632, 21.537], [5.365, 9.633, 17.98], [3.494, 6.886, 21.542], [-0.022, 1.635, 21.542], [1.756, 0.423, 19.999], [5.238, 5.475, 22.024], [-0.017, 9.607, 21.742], [6.988, 6.885, 21.546], [8.748, 8.296, 19.63], [3.484, 9.606, 21.736], [8.733, 4.036, 23.556], [0.053, 7.097, 19.423], [1.812, 6.126, 16.571], [3.487, 8.137, 23.129], [2.492, 10.514, 14.773], [-0.015, 8.14, 23.136], [8.735, 5.476, 22.032], [5.206, 8.094, 19.242], [5.237, 1.592, 23.488], [6.986, 8.137, 23.132], [3.484, 1.631, 21.536], [8.741, 0.693, 19.82], [6.988, 9.604, 21.738], [5.237, 6.842, 23.502], [8.849, 9.787, 18.224], [-0.016, 2.888, 23.126], [4.382, 10.248, 14.426], [5.236, 10.72, 22.019], [-0.012, 6.887, 21.55], [8.733, 9.288, 23.56], [1.734, 10.724, 22.025], [5.233, 4.034, 23.549], [7.038, 7.054, 19.34], [4.998, 5.638, 19.92], [7.735, 3.326, 18.909], [2.494, 1.713, 15.727], [1.734, 1.596, 23.493], [8.734, 10.724, 22.026], [6.794, 1.795, 19.461], [1.738, 5.477, 22.026], [2.485, 4.076, 15.749], [8.732, 1.593, 23.499], [0.268, 5.773, 17.822], [3.354, 2.8, 17.627], [6.843, 6.704, 15.573], [9.133, 9.099, 15.995], [0.964, 7.336, 13.819], [1.681, 8.347, 19.614], [7.498, 8.407, 15.813], [7.399, 5.748, 16.432], [10.256, 0.19, 12.3], [5.724, 6.236, 14.128], [8.348, 4.854, 16.124], [7.048, 6.062, 13.062], [-0.003, 8.618, 16.205], [4.953, 8.896, 16.235], [7.214, 8.45, 17.644], [7.09, 5.824, 17.785], [0.386, 7.401, 15.512], [2.786, 2.827, 16.393], [5.331, 9.5, 15.029], [1.615, 9.389, 17.921], [6.634, 9.377, 14.688], [-0.216, 3.033, 18.065]]}, "run_times": ["melt and quench of 2 cells with the learned potential PET-MAD, 64 runs (164 atoms): 2,103 to 6,297 s each on 4 vCPUs (AMD EPYC, Intel Xeon).", "r²SCAN relaxation, 128 runs (164 atoms): 118 to 925 s each on 16 vCPUs (AMD EPYC, Intel Xeon).", "HSE06 single point, 4 runs (164 atoms): 369 to 558 s each on 16 vCPUs (AMD EPYC)."]}